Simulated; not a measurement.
{"film": "hydrogenated amorphous silicon nitride (SiN:H) with 20% H", "gas": "H₂O", "bond": "Si–N", "reaction": "Si–N + H₂O → Si–OH + H–N", "method": "Plane-wave PAW DFT in VASP 6.6.1, at Γ, in fixed periodic cells with one molecule and no spin. The learned potential PET-MAD, with D3(BJ), proposed paths from each bond's roomiest sides, chose the bonds that DFT repeats, and chose the optimiser's steps. r²SCAN+rVV10 converged every minimum and saddle on its own forces at 400 eV, and relaxed down both sides of each saddle. Vibrations, and the energies that an outcome or a doubt quotes, are also at those settings. The other energies are single points at those structures, at 600 eV and with harder PAW datasets for most non-metals, in r²SCAN+rVV10, r²SCAN, rev-vdW-DF2 and PBE0-D3(BJ), of which the last three may prefer other structures. The top and the products were also tried as a triplet and with opposed spins, in r²SCAN+rVV10.", "cells": "The film is modelled by 5 periodic cells, with no surface, which were chosen from 12 for a low energy and a wide gap. Each was built from chosen groups, with no dangling bond, by Wooten, Winer and Weaire's bond switching on our own rough springs, at a chosen 2.5 g/cm³, so its chemistry is assumed, and a deposited film has more defects. The learned potential PET-MAD-S 1.6 then relaxed each, with or without a brief anneal, and kept whichever of 40 or more local disturbances lowered it, and r²SCAN+rVV10 relaxed it to zero stress. Relaxing them left one twofold N, in the fourth. This record uses 3 of them, with their atoms relaxed again in VASP.", "atoms_in_a_cell": {"Si": 44, "N": 62, "H": 26}, "check_against_measurements": "These reactions missed our check against the literature, which is thin, and covers only H₂O and H₂ at Si–O, Ge–O, Si–Si and Si–N. With zero-point energies, r²SCAN+rVV10's lowest energies of reaction were 0.5 to 1.6 eV under four measured enthalpies, in silica, a sodium silicate and amorphous silicon, with one sign right. That mean error of 1.1 eV, or 530% of their size, misses both our first mark of 35% and the looser 0.3 eV that replaced it. Looking afterwards, we found each measured value between our lowest and typical ones, so these quickly made cells' most strained bonds are probably weaker than those that such measurements see. Only two of three measured orders were right, as H₂ came out harder to free from silicon than from its nitride. Two barriers met their mark of 25% on average, which says little: H₂'s release from silicon was 36% too high, and SiO₂'s typical barrier for H₂O matched a value that a model only extrapolates from the growth of cracks.", "known_errors": "In 14 such reactions of small molecules, all four functionals put the top too low against CCSD(T), by 0.16 to 0.23 eV on average (12 to 18%). So their agreement doesn't bound the error, and a rate may be 10³ to 10⁴ times too high at 25 °C, though tunnelling would raise the true one. Their energies of reaction were 0.03 to 0.05 eV off (4 to 8%). At 26 bonds in films, none of them a sulphide or selenide, our second DFT code agreed in r²SCAN+rVV10 to about 0.01 eV (1 to 2%). So did a 2×2×2 mesh, but for In₂O₃ and silicon's Si–Si, where it was 0.05 to 0.08 eV higher (3 to 13%). The search can miss the molecule's lowest pose near a bond, which leaves a barrier too low. The rest is by the learned potential. In a cell twice as wide, tops moved by 0.05 eV on average (3%) and products by 0.08 eV (13%), mostly down. The choice of random bonds leaves a typical value unsure by about 0.2 eV (11% of a top, and 27% of an energy of reaction), and a lowest value depends on these cells' few most strained bonds. In eight cases of silicon's compounds with no metal, a search with twice the effort moved no lowest or median top or energy of reaction by over 0.07 eV (7% of their mean size).", "definitions": "The molecule H–Y splits across one of the film's bonds M–X, to give M–Y and X–H. Here M is Si, X is N, and Y is the molecule's O. Energies over the free gas include the strain of making room in a cell of fixed volume, which a surface would spare, and which can outweigh the bonds' own energies in a dense film or for a large molecule. The molecule reacts alone, inside the film. A second molecule, a surface, a charge or a radical can lower the barrier greatly. Other reactions, as where H goes to an atom that isn't bonded to M, weren't searched, and may be easier or end lower. These products too may lie lower once they have moved further apart. The top is the path's highest saddle, and the barrier counts from the lowest minimum found before it, which is usually the intact molecule near the bond or bound to M. Its way through the film to that minimum isn't included, and may be the slower step. The potential also proposed other forms of the molecule and of the products near the path's two ends, and the ways between those and the path weren't followed. The energy of reaction is that of the products' lowest form found. Where the film relaxed lower once the gas was taken away, energies count from that. Rates are for one bond, by harmonic transition-state theory, with no tunnelling or back reaction. Only the molecule, M, X and X's own H vibrate, none more softly than 60 cm⁻¹. A prefactor goes with the barrier as given, and so holds the zero-point term. The rate at 1 bar is the rate once there times the chance that a molecule is there, in equilibrium with an ideal gas, and free energies have each gas at 1 bar. The film needn't last at these temperatures.", "search": "The cells have 504 such bonds. The potential searched 24 at random, and 24 more whose tops or products were their cell's lowest in a quicker look at the rest. At the random ones it found a saddle at 14, products that didn't last at 7 and other bonds reacting too or instead at 3. Those counts aren't DFT's.", "summary_eV": {"the lowest top over the free gas": {"r²SCAN+rVV10": -0.08, "r²SCAN": 0.14, "rev-vdW-DF2": 0.08, "PBE0-D3(BJ)": -0.04, "note": "With the gas taken from the path's start, the film relaxes to a form 0.13 eV over its first, so energies over the bare film may be too high by as much, and the barrier off by as much."}, "the barrier at the bond with the lowest top": {"r²SCAN+rVV10": 0.65, "r²SCAN": 0.64, "rev-vdW-DF2": 0.71, "PBE0-D3(BJ)": 0.65, "note": "With the gas taken from the path's start, the film relaxes to a form 0.13 eV over its first, so energies over the bare film may be too high by as much, and the barrier off by as much."}, "the lowest energy of reaction": {"r²SCAN+rVV10": -1.56, "r²SCAN": -1.36, "rev-vdW-DF2": -1.27, "PBE0-D3(BJ)": -1.59, "note": "With the gas taken from the path's start, the film relaxes to a form 0.13 eV over its first, so energies over the bare film may be too high by as much, and the barrier off by as much."}, "a typical top over the free gas": {"r²SCAN+rVV10": 1.87, "r²SCAN": 2.11, "rev-vdW-DF2": 1.94, "PBE0-D3(BJ)": 1.87, "note": "It's over 3 bonds. The potential found a path of this reaction's own at only 14 of 24 random bonds. M and X stay bonded at 3 of them. A doubt at one of them: With the gas taken from the path's start, the film relaxes to a form 0.11 eV over its first, so energies over the bare film may be too high by as much, and the barrier off by as much."}, "a typical barrier": {"r²SCAN+rVV10": 1.96, "r²SCAN": 1.97, "rev-vdW-DF2": 1.91, "PBE0-D3(BJ)": 1.95, "note": "It's over 3 bonds. The potential found a path of this reaction's own at only 14 of 24 random bonds. M and X stay bonded at 3 of them. A doubt at one of them: With the gas taken from the path's start, the film relaxes to a form 0.11 eV over its first, so energies over the bare film may be too high by as much, and the barrier off by as much."}, "a typical energy of reaction": {"r²SCAN+rVV10": 1.2, "r²SCAN": 1.44, "rev-vdW-DF2": 1.3, "PBE0-D3(BJ)": 1.18, "note": "It's over 3 bonds. The potential found a path of this reaction's own at only 14 of 24 random bonds. M and X stay bonded at 3 of them. A doubt at one of them: With the gas taken from the path's start, the film relaxes to a form 0.11 eV over its first, so energies over the bare film may be too high by as much, and the barrier off by as much."}}, "methods_agree_on": {"the sign of the lowest energy of reaction": true, "the sign of a typical energy of reaction": true, "the order of the bonds' tops": true, "the order of their energies of reaction": true}, "bonds": [{"cell": 1, "atoms_M_and_X": [25, 80], "chosen_for": "being typical", "outcome": "The path has one saddle. The barrier counts from another minimum of the molecule's, which lies 0.70 eV under the path's start. M and X stay bonded in the products.", "over_the_free_gas_and_the_bare_film_eV": {"before the top": {"r²SCAN+rVV10": 0.41, "r²SCAN": 0.66, "rev-vdW-DF2": 0.52, "PBE0-D3(BJ)": 0.45}, "top": {"r²SCAN+rVV10": 1.93, "r²SCAN": 2.18, "rev-vdW-DF2": 1.97, "PBE0-D3(BJ)": 1.94}, "products": {"r²SCAN+rVV10": 1.02, "r²SCAN": 1.27, "rev-vdW-DF2": 1.09, "PBE0-D3(BJ)": 1.01}}, "barrier_eV": {"r²SCAN+rVV10": 1.52, "r²SCAN": 1.53, "rev-vdW-DF2": 1.45, "PBE0-D3(BJ)": 1.49}, "r²SCAN+rVV10": {"zero-point_energies_to_add_eV": {"before the top": 0.12, "top": 0.02, "products": 0.15}, "top's_imaginary_wavenumber_with_the_rest_of_the_film_held_per_cm": 1039, "bare_film": {"M's_neighbours_Å": "N 1.71, N 1.74, N 1.75, N 1.78", "X's_neighbours_Å": "Si 1.71, Si 1.72, Si 1.73", "angles_at_X_from_M_degrees": [111, 131], "distances_Å": {"M–X": 1.71}, "Bader_charges": {"M": 3.09, "X": -2.32}, "gap_at_Γ_eV": {"r²SCAN+rVV10": 4.2, "PBE0-D3(BJ)": 6.01}}, "before the top": {"distances_Å": {"M–X": 1.71, "M–Y": 4.95, "Y–H": 0.97, "X–H": 5.84}, "Bader_charges": {"M": 3.09, "X": -2.32, "Y": -1.28, "H": 0.6}, "Y's_neighbours_Å": "H 0.97, H 0.98", "gap_at_Γ_eV": {"r²SCAN+rVV10": 4.18, "PBE0-D3(BJ)": 6.0}}, "top": {"distances_Å": {"M–X": 1.8, "M–Y": 2.39, "Y–H": 1.24, "X–H": 1.29}, "Bader_charges": {"M": 3.07, "X": -2.2, "Y": -1.42, "H": 0.54}, "other_bonds_changed": {"made": {"Si–O(Y)": 1}}, "gap_at_Γ_eV": {"r²SCAN+rVV10": 4.15, "PBE0-D3(BJ)": 5.95}}, "products": {"distances_Å": {"M–X": 1.86, "M–Y": 1.88, "Y–H": 2.12, "X–H": 1.05}, "Bader_charges": {"M": 3.1, "X": -2.06, "Y": -1.48, "H": 0.46}, "Y's_neighbours_Å": "H 0.97, Si 1.88, Si 1.92", "other_bonds_changed": {"made": {"Si–O(Y)": 1}}, "gap_at_Γ_eV": {"r²SCAN+rVV10": 4.12, "PBE0-D3(BJ)": 5.93}}, "atoms_about_M_at_the_top_Å": "Si(M) 0.00 0.00 0.00; N -0.18 -0.24 -1.70; N -1.10 -1.17 0.72; N 1.64 0.63 0.32; N(X) -0.70 1.58 0.49; H(H) -0.13 1.18 1.58; H -1.16 -0.17 -1.98; O(Y) 0.44 0.36 2.32; Si -0.13 -2.56 1.00; N 1.52 -2.28 0.38; Si 2.29 1.18 -1.12; Si -0.24 2.76 -0.78; Si -2.73 -0.58 1.06; Si 2.11 1.02 2.05; H 0.19 0.25 3.26; Si -2.02 2.13 1.58; N -2.44 0.66 2.38; N -1.69 2.50 -1.72; N 2.67 -0.53 2.65; Si -3.17 1.91 -0.94; N 1.41 2.58 2.70; H -0.21 -2.30 3.34; N -3.24 2.72 0.57; N -1.24 3.33 2.49; N -0.37 4.33 -0.07; Si -0.06 2.70 3.60; N -0.67 1.34 4.50", "rates": {"25 °C": {"log10_prefactor_per_s": 14.0, "log10_rate_once_there_per_s": -11.7, "log10_rate_at_1_bar_per_s": -28.2, "its_range_over_the_methods": [-32.4, -28.2], "free_energy_of_reaction_eV": 1.63}, "400 °C": {"log10_prefactor_per_s": 12.9, "log10_rate_once_there_per_s": 1.6, "log10_rate_at_1_bar_per_s": -10.2, "its_range_over_the_methods": [-12.1, -10.2], "free_energy_of_reaction_eV": 2.3}, "900 °C": {"log10_prefactor_per_s": 12.6, "log10_rate_once_there_per_s": 6.1, "log10_rate_at_1_bar_per_s": -3.9, "its_range_over_the_methods": [-5.0, -3.9], "free_energy_of_reaction_eV": 3.17}}}}, {"cell": 2, "atoms_M_and_X": [23, 56], "chosen_for": "being typical", "outcome": "The path has one saddle. The barrier counts from another minimum of the molecule's, which lies 0.19 eV under the path's start. The products' lowest form is 0.23 eV under the path's own end. M and X stay bonded in the products.", "over_the_free_gas_and_the_bare_film_eV": {"before the top": {"r²SCAN+rVV10": -0.32, "r²SCAN": -0.07, "rev-vdW-DF2": -0.23, "PBE0-D3(BJ)": -0.32}, "top": {"r²SCAN+rVV10": 1.9, "r²SCAN": 2.14, "rev-vdW-DF2": 1.97, "PBE0-D3(BJ)": 1.91}, "products": {"r²SCAN+rVV10": 1.25, "r²SCAN": 1.48, "rev-vdW-DF2": 1.38, "PBE0-D3(BJ)": 1.24}}, "barrier_eV": {"r²SCAN+rVV10": 2.22, "r²SCAN": 2.21, "rev-vdW-DF2": 2.2, "PBE0-D3(BJ)": 2.23}, "r²SCAN+rVV10": {"zero-point_energies_to_add_eV": {"before the top": 0.12, "top": -0.01, "products": 0.16}, "top's_imaginary_wavenumber_with_the_rest_of_the_film_held_per_cm": 1041, "bare_film": {"M's_neighbours_Å": "N 1.72, N 1.76, N 1.76, N 1.80", "X's_neighbours_Å": "Si 1.78, Si 1.80, Si 1.82", "angles_at_X_from_M_degrees": [113, 140], "distances_Å": {"M–X": 1.8}, "Bader_charges": {"M": 3.08, "X": -2.3}, "gap_at_Γ_eV": {"r²SCAN+rVV10": 4.42, "PBE0-D3(BJ)": 6.19}}, "before the top": {"distances_Å": {"M–X": 1.8, "M–Y": 4.0, "Y–H": 0.98, "X–H": 5.5}, "Bader_charges": {"M": 3.08, "X": -2.3, "Y": -1.3, "H": 0.63}, "Y's_neighbours_Å": "H 0.98, H 0.98", "gap_at_Γ_eV": {"r²SCAN+rVV10": 4.39, "PBE0-D3(BJ)": 6.14}}, "top": {"distances_Å": {"M–X": 1.97, "M–Y": 1.97, "Y–H": 1.23, "X–H": 1.26}, "Bader_charges": {"M": 3.08, "X": -2.17, "Y": -1.37, "H": 0.56}, "gap_at_Γ_eV": {"r²SCAN+rVV10": 4.26, "PBE0-D3(BJ)": 5.98}}, "products": {"distances_Å": {"M–X": 2.02, "M–Y": 1.71, "Y–H": 3.24, "X–H": 1.03}, "Bader_charges": {"M": 3.11, "X": -1.99, "Y": -1.41, "H": 0.45}, "Y's_neighbours_Å": "H 0.97, Si 1.71", "gap_at_Γ_eV": {"r²SCAN+rVV10": 4.18, "PBE0-D3(BJ)": 5.92}}, "atoms_about_M_at_the_top_Å": "Si(M) 0.00 0.00 0.00; N 0.41 -1.59 -0.52; N 1.41 1.04 -0.21; N -0.01 -0.45 1.79; O(Y) -0.33 0.32 -1.92; N(X) -1.77 0.86 -0.18; H(H) -1.38 0.64 -1.36; H 0.98 -0.69 1.92; H -0.11 -0.49 -2.38; Si -0.78 -2.76 -0.31; Si 0.94 2.51 -1.07; Si -1.64 2.62 0.18; N 0.01 3.21 0.25; H -0.02 2.46 -2.18; H -2.42 -0.35 -2.32; Si -3.54 0.44 -0.22; N -2.43 2.75 1.73; N -2.35 3.41 -1.20; H -2.13 1.87 -3.26; H 0.51 0.69 -4.35; N -4.27 0.49 1.37; N -4.14 1.49 -1.52; Si -3.18 2.56 -2.47", "rates": {"25 °C": {"log10_prefactor_per_s": 14.8, "log10_rate_once_there_per_s": -22.8, "log10_rate_at_1_bar_per_s": -26.8, "its_range_over_the_methods": [-30.8, -26.8], "free_energy_of_reaction_eV": 1.86}, "400 °C": {"log10_prefactor_per_s": 13.7, "log10_rate_once_there_per_s": -2.9, "log10_rate_at_1_bar_per_s": -9.3, "its_range_over_the_methods": [-11.1, -9.3], "free_energy_of_reaction_eV": 2.5}, "900 °C": {"log10_prefactor_per_s": 13.4, "log10_rate_once_there_per_s": 3.9, "log10_rate_at_1_bar_per_s": -3.1, "its_range_over_the_methods": [-4.1, -3.1], "free_energy_of_reaction_eV": 3.33}}}, "doubts": ["Some of these results are doubtful; see the notes after them."], "notes_on_the_results": {"doubts": ["With the gas taken from the path's start, the film relaxes to a form 0.11 eV over its first, so energies over the bare film may be too high by as much, and the barrier off by as much."]}}, {"cell": 2, "atoms_M_and_X": [25, 96], "chosen_for": "a low top and low products", "outcome": "The path has one saddle. The barrier counts from another minimum of the molecule's, which lies 0.52 eV under the path's start.", "over_the_free_gas_and_the_bare_film_eV": {"before the top": {"r²SCAN+rVV10": -0.73, "r²SCAN": -0.5, "rev-vdW-DF2": -0.63, "PBE0-D3(BJ)": -0.69}, "top": {"r²SCAN+rVV10": -0.08, "r²SCAN": 0.14, "rev-vdW-DF2": 0.08, "PBE0-D3(BJ)": -0.04}, "products": {"r²SCAN+rVV10": -1.56, "r²SCAN": -1.36, "rev-vdW-DF2": -1.27, "PBE0-D3(BJ)": -1.59}}, "barrier_eV": {"r²SCAN+rVV10": 0.65, "r²SCAN": 0.64, "rev-vdW-DF2": 0.71, "PBE0-D3(BJ)": 0.65}, "r²SCAN+rVV10": {"zero-point_energies_to_add_eV": {"before the top": 0.1, "top": 0.03, "products": 0.15}, "top's_imaginary_wavenumber_with_the_rest_of_the_film_held_per_cm": 538, "bare_film": {"M's_neighbours_Å": "H 1.49, N 1.69, N 1.79, N 1.79", "X's_neighbours_Å": "H 1.03, Si 1.79, Si 1.79", "angles_at_X_from_M_degrees": [109, 136], "distances_Å": {"M–X": 1.79}, "Bader_charges": {"M": 3.0, "X": -1.95}, "gap_at_Γ_eV": {"r²SCAN+rVV10": 4.42, "PBE0-D3(BJ)": 6.19}}, "before the top": {"distances_Å": {"M–X": 1.77, "M–Y": 3.3, "Y–H": 0.98, "X–H": 2.96}, "Bader_charges": {"M": 3.0, "X": -1.98, "Y": -1.29, "H": 0.63}, "Y's_neighbours_Å": "H 0.98, H 0.98", "gap_at_Γ_eV": {"r²SCAN+rVV10": 4.3, "PBE0-D3(BJ)": 6.06}}, "top": {"distances_Å": {"M–X": 1.97, "M–Y": 1.87, "Y–H": 1.07, "X–H": 1.57}, "Bader_charges": {"M": 3.04, "X": -1.86, "Y": -1.4, "H": 0.64}, "gap_at_Γ_eV": {"r²SCAN+rVV10": 4.38, "PBE0-D3(BJ)": 6.09}}, "products": {"distances_Å": {"M–X": 2.46, "M–Y": 1.66, "Y–H": 2.34, "X–H": 1.02}, "Bader_charges": {"M": 3.04, "X": -1.6, "Y": -1.48, "H": 0.45}, "Y's_neighbours_Å": "H 0.97, Si 1.66", "gap_at_Γ_eV": {"r²SCAN+rVV10": 4.33, "PBE0-D3(BJ)": 6.02}}, "atoms_about_M_at_the_top_Å": "Si(M) 0.00 0.00 0.00; H 1.12 0.24 0.96; N 0.25 -0.56 -1.62; N -0.17 1.79 -0.23; O(Y) -1.84 -0.13 0.28; N(X) -0.25 -1.70 0.95; H(H) -1.65 -1.00 0.85; H -0.54 -1.06 -2.02; H 0.29 2.31 0.51; H 0.01 -1.50 1.92; H -2.30 0.65 0.66; H 2.46 1.65 0.42; Si 0.04 -3.40 0.77; N 1.67 -3.63 0.08; H -3.32 -0.20 2.74; N -1.07 -4.19 -0.32; N -2.60 -3.47 1.58; H -4.40 -1.14 1.24; N -0.18 -4.25 2.33", "rates": {"25 °C": {"log10_prefactor_per_s": 13.5, "log10_rate_once_there_per_s": 2.5, "log10_rate_at_1_bar_per_s": 2.5, "its_range_over_the_methods": [1.5, 2.6], "free_energy_of_reaction_eV": -0.97}, "400 °C": {"log10_prefactor_per_s": 12.8, "log10_rate_once_there_per_s": 8.0, "log10_rate_at_1_bar_per_s": 5.3, "its_range_over_the_methods": [3.7, 5.3], "free_energy_of_reaction_eV": -0.36}, "900 °C": {"log10_prefactor_per_s": 12.6, "log10_rate_once_there_per_s": 9.8, "log10_rate_at_1_bar_per_s": 5.3, "its_range_over_the_methods": [4.3, 5.3], "free_energy_of_reaction_eV": 0.42}}}, "doubts": ["Some of these results are doubtful; see the notes after them."], "notes_on_the_results": {"doubts": ["With the gas taken from the path's start, the film relaxes to a form 0.13 eV over its first, so energies over the bare film may be too high by as much, and the barrier off by as much."]}}, {"cell": 2, "atoms_M_and_X": [35, 88], "chosen_for": "being typical", "outcome": "The path has one saddle. The barrier counts from another minimum of the molecule's, which lies 0.23 eV under the path's start. M and X stay bonded in the products.", "over_the_free_gas_and_the_bare_film_eV": {"before the top": {"r²SCAN+rVV10": -0.37, "r²SCAN": -0.14, "rev-vdW-DF2": -0.2, "PBE0-D3(BJ)": -0.36}, "top": {"r²SCAN+rVV10": 1.78, "r²SCAN": 2.02, "rev-vdW-DF2": 1.89, "PBE0-D3(BJ)": 1.76}, "products": {"r²SCAN+rVV10": 1.34, "r²SCAN": 1.58, "rev-vdW-DF2": 1.44, "PBE0-D3(BJ)": 1.28}}, "barrier_eV": {"r²SCAN+rVV10": 2.15, "r²SCAN": 2.16, "rev-vdW-DF2": 2.09, "PBE0-D3(BJ)": 2.13}, "r²SCAN+rVV10": {"zero-point_energies_to_add_eV": {"before the top": 0.12, "top": 0.04, "products": 0.16}, "top's_imaginary_wavenumber_with_the_rest_of_the_film_held_per_cm": 304, "bare_film": {"M's_neighbours_Å": "N 1.75, N 1.76, N 1.76, N 1.77", "X's_neighbours_Å": "Si 1.76, Si 1.77, Si 1.82", "angles_at_X_from_M_degrees": [120, 122], "distances_Å": {"M–X": 1.76}, "Bader_charges": {"M": 3.08, "X": -2.3}, "gap_at_Γ_eV": {"r²SCAN+rVV10": 4.42, "PBE0-D3(BJ)": 6.19}}, "before the top": {"distances_Å": {"M–X": 1.76, "M–Y": 4.0, "Y–H": 0.99, "X–H": 3.34}, "Bader_charges": {"M": 3.08, "X": -2.29, "Y": -1.33, "H": 0.64}, "Y's_neighbours_Å": "H 0.98, H 0.99", "gap_at_Γ_eV": {"r²SCAN+rVV10": 4.46, "PBE0-D3(BJ)": 6.17}}, "top": {"distances_Å": {"M–X": 1.93, "M–Y": 1.95, "Y–H": 1.34, "X–H": 1.16}, "Bader_charges": {"M": 3.08, "X": -2.14, "Y": -1.35, "H": 0.54}, "gap_at_Γ_eV": {"r²SCAN+rVV10": 4.32, "PBE0-D3(BJ)": 6.1}}, "products": {"distances_Å": {"M–X": 1.95, "M–Y": 1.85, "Y–H": 2.0, "X–H": 1.03}, "Bader_charges": {"M": 3.09, "X": -1.98, "Y": -1.53, "H": 0.43}, "Y's_neighbours_Å": "H 1.00, Si 1.85, Si 1.85", "other_bonds_changed": {"made": {"Si–O(Y)": 1}}, "gap_at_Γ_eV": {"r²SCAN+rVV10": 4.12, "PBE0-D3(BJ)": 5.91}}, "atoms_about_M_at_the_top_Å": "Si(M) 0.00 0.00 0.00; N -0.98 1.28 -0.73; N -0.16 -1.56 -0.82; N 1.62 0.54 -0.61; N(X) 0.38 -0.05 1.89; O(Y) -1.68 -0.36 0.92; H(H) -0.77 -0.21 1.88; H -2.12 0.50 0.90; H 2.42 0.19 -0.09; Si -2.21 0.55 -1.79; Si 0.13 -1.40 -2.57; Si -0.08 2.63 -1.39; Si -1.61 -2.58 -0.54; H -1.24 2.40 1.54; Si 0.90 -1.61 2.62; Si 0.45 1.50 2.86; N -0.36 2.72 1.97; H -2.84 -2.04 -1.09; N -2.02 -3.00 1.09; N -3.67 0.14 -1.03; H 2.95 -0.43 2.44; N 2.54 -1.31 2.73; N -0.37 1.20 4.31; N 0.13 -1.56 4.20; Si -4.45 0.33 0.47; N -4.16 -0.97 1.65", "rates": {"25 °C": {"log10_prefactor_per_s": 13.9, "log10_rate_once_there_per_s": -22.5, "log10_rate_at_1_bar_per_s": -25.9, "its_range_over_the_methods": [-29.9, -25.5], "free_energy_of_reaction_eV": 1.97}, "400 °C": {"log10_prefactor_per_s": 13.2, "log10_rate_once_there_per_s": -2.9, "log10_rate_at_1_bar_per_s": -9.1, "its_range_over_the_methods": [-10.8, -8.9], "free_energy_of_reaction_eV": 2.65}, "900 °C": {"log10_prefactor_per_s": 12.9, "log10_rate_once_there_per_s": 3.7, "log10_rate_at_1_bar_per_s": -3.2, "its_range_over_the_methods": [-4.2, -3.1], "free_energy_of_reaction_eV": 3.54}}}}, {"cell": 2, "atoms_M_and_X": [36, 95], "chosen_for": "a low top", "outcome": "The path has one saddle. The barrier counts from another minimum of the molecule's, which lies 0.23 eV under the path's start. That minimum was found close by in another search, which may not be among these runs. M and X stay bonded in the products.", "over_the_free_gas_and_the_bare_film_eV": {"before the top": {"r²SCAN+rVV10": -0.2, "r²SCAN": 0.01, "rev-vdW-DF2": -0.06, "PBE0-D3(BJ)": -0.22}, "top": {"r²SCAN": 0.34, "rev-vdW-DF2": 0.28, "PBE0-D3(BJ)": 0.11}, "products": {"r²SCAN+rVV10": -0.9, "r²SCAN": -0.68, "rev-vdW-DF2": -0.66, "PBE0-D3(BJ)": -0.92}}, "barrier_eV": {"r²SCAN": 0.33, "rev-vdW-DF2": 0.34, "PBE0-D3(BJ)": 0.34}, "r²SCAN+rVV10": {"zero-point_energies_to_add_eV": {"before the top": 0.11, "top": 0.02, "products": 0.16}, "top's_imaginary_wavenumber_with_the_rest_of_the_film_held_per_cm": 502, "bare_film": {"M's_neighbours_Å": "N 1.74, N 1.75, N 1.76, N 1.78", "X's_neighbours_Å": "H 1.02, Si 1.74, Si 1.76", "angles_at_X_from_M_degrees": [115, 124], "distances_Å": {"M–X": 1.74}, "Bader_charges": {"M": 3.06, "X": -1.96}, "gap_at_Γ_eV": {"r²SCAN+rVV10": 4.42, "PBE0-D3(BJ)": 6.19}}, "before the top": {"distances_Å": {"M–X": 1.73, "M–Y": 4.18, "Y–H": 0.98, "X–H": 3.43}, "Bader_charges": {"M": 3.06, "X": -1.96, "Y": -1.31, "H": 0.61}, "Y's_neighbours_Å": "H 0.98, H 0.98", "gap_at_Γ_eV": {"r²SCAN+rVV10": 4.33, "PBE0-D3(BJ)": 6.11}}, "top": {"distances_Å": {"M–X": 1.88, "M–Y": 1.86, "Y–H": 1.07, "X–H": 1.49}, "Bader_charges": {"M": 3.11, "X": -1.9, "Y": -1.4, "H": 0.63}, "gap_at_Γ_eV": {"r²SCAN+rVV10": 4.21, "PBE0-D3(BJ)": 5.97}}, "products": {"distances_Å": {"M–X": 1.99, "M–Y": 1.69, "Y–H": 2.14, "X–H": 1.03}, "Bader_charges": {"M": 3.12, "X": -1.68, "Y": -1.43, "H": 0.46}, "Y's_neighbours_Å": "H 0.97, Si 1.69", "gap_at_Γ_eV": {"r²SCAN+rVV10": 4.3, "PBE0-D3(BJ)": 6.06}}, "atoms_about_M_at_the_top_Å": "Si(M) 0.00 0.00 0.00; N 0.24 0.37 1.73; N 1.74 -0.28 -0.27; N -1.12 -1.41 0.31; O(Y) -0.45 1.77 -0.32; N(X) -0.49 0.04 -1.81; H(H) -0.63 1.45 -1.33; H -1.38 -0.43 -1.97; H 0.23 2.49 -0.22; Si -0.08 -2.80 0.61; Si 1.99 -1.72 -1.21; Si 1.03 -0.86 2.63; H -1.52 2.47 1.26; Si 0.58 -0.03 -3.14; N -2.02 1.91 1.93; N 1.74 -1.29 -2.83; H 0.82 3.70 -0.47; N 1.41 1.46 -3.54; H -1.86 3.62 -1.06; H -2.41 -1.70 -3.27; N -0.33 -0.51 -4.52", "rates": {"25 °C": {"log10_prefactor_per_s": 14.1, "log10_rate_once_there_per_s": 8.7, "log10_rate_at_1_bar_per_s": 2.6, "its_range_over_the_methods": [-1.1, 2.6], "free_energy_of_reaction_eV": -0.28}, "400 °C": {"log10_prefactor_per_s": 13.3, "log10_rate_once_there_per_s": 10.9, "log10_rate_at_1_bar_per_s": 3.6, "its_range_over_the_methods": [1.9, 3.6], "free_energy_of_reaction_eV": 0.36}, "900 °C": {"log10_prefactor_per_s": 13.1, "log10_rate_once_there_per_s": 11.7, "log10_rate_at_1_bar_per_s": 4.1, "its_range_over_the_methods": [3.1, 4.1], "free_energy_of_reaction_eV": 1.18}}}}], "run_times": ["r²SCAN+rVV10 relaxation of the film alone, in VASP, 3 runs (132 atoms): 137 to 197 s each on 16 vCPUs (AMD EPYC, Intel Xeon).", "a search for the reaction's paths with the learned potential PET-MAD and D3(BJ), 3 runs (135 atoms): 10,690 to 11,836 s each on 8 vCPUs (AMD EPYC).", "r²SCAN+rVV10 search for the saddle and its two sides, in VASP, with the learned potential PET-MAD choosing the steps, 5 runs (135 atoms): 986 to 1,755 s each on 16 vCPUs (AMD EPYC).", "r²SCAN+rVV10 relaxation of the products, in VASP, with the learned potential PET-MAD choosing the steps, 5 runs (135 atoms): 204 to 251 s each on 16 vCPUs (AMD EPYC, Intel Xeon).", "single points in r²SCAN+rVV10, then rev-vdW-DF2, then r²SCAN, then PBE0-D3(BJ), in VASP, 18 runs (3 to 135 atoms): 158 to 1,515 s each on 16 vCPUs (AMD EPYC, Intel Xeon).", "r²SCAN+rVV10 vibrations of the reacting atoms, by finite differences, in VASP, 20 runs (132 to 135 atoms): 434 to 1,905 s each on 16 vCPUs (AMD EPYC, Intel Xeon).", "r²SCAN+rVV10 single points with no spin, opposed spins and as a triplet, in VASP, 10 runs (135 atoms): 464 to 1,438 s each on 16 vCPUs (AMD EPYC, Intel Xeon).", "r²SCAN+rVV10 relaxation of the film once the gas is taken out, in VASP, with the learned potential PET-MAD choosing the steps, 5 runs (132 atoms): 286 to 573 s each on 16 vCPUs (AMD EPYC, Intel Xeon).", "r²SCAN+rVV10 relaxation and vibrations of the free gas, in VASP (3 atoms): 507 s on 16 vCPUs (Intel Xeon)."]}